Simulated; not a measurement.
{"formula": "Ca4PS2Br", "space_group": "P2/m", "property": "spin–orbit splittings at the band edges", "method": {"name": "r²SCAN with spin–orbit coupling", "program": "dft", "known_error": "In our tests on 11 semiconductors with no atom heavier than tellurium, r²SCAN's split-off energies were typically 5% under the measured ones (in Carrier and Wei, arXiv:cond-mat/0403409), while its gaps are usually too narrow, and its spin splittings have had only one test against measurement (Sakano et al., arXiv:1205.3005)."}, "notes": ["The bands, and so the gap, were made self-consistent with spin–orbit coupling, with no atom moved.", "The crystal has an inversion, which with time reversal keeps every level twofold, so no band's spins are split."], "structure": {"cell": {"a": 7.096, "b": 4.126, "c": 7.112, "beta": 108.69}, "sites": [["Ca", "2m", 0.2667, 0, 0.7761], ["Ca", "2n", 0.2502, 0.5, 0.2339], ["P", "1a", 0, 0, 0], ["S", "1e", 0.5, 0.5, 0], ["S", "1g", 0.5, 0, 0.5], ["Br", "1f", 0, 0.5, 0.5]], "relaxed_in": "r²SCAN", "starting_structure": "a calculated one from the Alexandria database"}, "values": {"r²SCAN_gap_without_the_coupling_eV": 1.03, "r²SCAN_gap_with_the_coupling_eV": 1.03, "valence_top_at": "Γ", "conduction_bottom_at": "Γ", "valence_spin_splitting_meV": 0, "valence_spin_splitting_coefficient_α_eV_Å": 0, "conduction_spin_splitting_meV": 0, "conduction_spin_splitting_coefficient_α_eV_Å": 0}, "ground_state": {"method": "r²SCAN", "program": "dft", "energy_above_hull_meV_per_atom": 45, "magnetic_order": "none"}, "notes_on_the_results": {"notes": ["Without the coupling, neither edge is a threefold level that lies clear of the other bands, so no split-off energy is given.", "The remaining notes are on the crystal's structure and ground state.", "At its size, the gap in r²SCAN is typically 20 to 40% too narrow, by our tests, and can be under half the real one."]}, "run_times": {"this_property": ["r²SCAN+SOC single point with band energies (8 atoms, 54 k-points, with a search for the band edges over many further k-points): 13 s on 16 vCPUs (Intel Xeon)."]}}